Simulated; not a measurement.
{"formula": "Pb2(C2O4)Cl2", "space_group": "C2/m", "property": "orbital make-up of the electronic states", "method": {"name": "r²SCAN, with Löwdin's projections of the states", "program": "our DFT code", "known_error": "In our tests on 61 crystals, our DFT code and VASP agreed within 0.05 eV on a centre and 1 point on a share nine times in ten, but another choice of orbitals often changes a share by 10 to 60% of itself, and typically moves a centre by 0.1 eV, or by 0.3 for an early metal's d and 0.7 for a metal's p."}, "notes": ["Our DFT code projects the states on free atoms' orbitals, made orthogonal by Löwdin's method, and our own script averages over energy, so counts and shares are approximate.", "A shell's centre is the mean energy of the middle 80% of its filled states, over all its element's atoms, and its marks are the means around their 10% and 90% points. Its count includes its share of the bonds, so a formally empty shell has one too.", "Energies are from the valence-band top, and states are counted down to −12 eV, or −17 for Pb 6s. A shell may have gaps between its marks, so its centre is a mean and needn't be a level. Weight in a distant band can pull a mark far out, and the centre too.", "The shares of the highest filled and the lowest empty state are means over any states that are degenerate with them. Those within 0.3 eV can differ, since a flatter band nearby can outweigh that state.", "The rest of the states lies in shells that aren't named, such as most elements' outer s, or in no orbital, as between the atoms.", "These states are calculated without spin–orbit coupling, which would split Pb 6p.", "The remaining notes are on the crystal's structure and ground state.", "The gap in r²SCAN is typically 20 to 30% too narrow, by our tests."], "caution": "Some of these results are doubtful; see the notes after them.", "values": {"filled_shells": {"Pb 6s": {"electrons_per_atom": 1.9, "centre_eV": -5.47, "lower_mark_eV": -8.1, "upper_mark_eV": -0.7}, "Pb 6p": {"electrons_per_atom": 0.9, "centre_eV": -3.03, "lower_mark_eV": -7.0, "upper_mark_eV": -1.2}, "C 2p": {"electrons_per_atom": 1.8, "centre_eV": -6.56, "lower_mark_eV": -10.8, "upper_mark_eV": -2.8}, "O 2p": {"electrons_per_atom": 4.7, "centre_eV": -3.5, "lower_mark_eV": -7.6, "upper_mark_eV": -0.7}, "Cl 3p": {"electrons_per_atom": 5.5, "centre_eV": -1.49, "lower_mark_eV": -3.0, "upper_mark_eV": -0.5}}, "shares_within_0.3_eV_of_the_valence_band_top_percent": {"O 2p": 48, "Cl 3p": 29, "Pb 6s": 12, "C 2p": 5, "Pb 6p": 2, "the rest": 5}, "shares_within_0.3_eV_of_the_conduction_band_bottom_percent": {"C 2p": 44, "O 2p": 37, "Pb 6p": 13, "Cl 3p": 2, "the rest": 4}, "shares_of_the_highest_filled_state_percent": {"O 2p": 54, "Cl 3p": 23, "Pb 6s": 12, "C 2p": 5, "Pb 6p": 1, "the rest": 5}, "shares_of_the_lowest_empty_state_percent": {"C 2p": 45, "O 2p": 41, "Pb 6p": 10, "Cl 3p": 1, "the rest": 3}}, "structure": {"cell": {"a": 5.933, "b": 5.902, "c": 9.474, "beta": 95.64}, "sites": [["Pb", "4i", 0.2332, 0, 0.2758], ["C", "4g", 0, 0.3686, 0], ["O", "8j", 0.057, 0.2708, 0.8914], ["Cl", "4i", 0.2718, 0, 0.6164]], "relaxed_in": "r²SCAN", "starting_structure": "a calculated one from the Materials Project"}, "ground_state": {"method": "r²SCAN", "program": "our DFT code", "energy_above_hull_meV_per_atom": 49, "magnetic_order": "none"}, "notes_on_the_results": {"notes": ["What a shell has below the lowest energy that is counted, as in the 2s bands of N, O and F, is left out, so its count can be short. That limit may run through a band here, so the marks and centres of C 2p may depend on it."]}, "run_times": {"this_property": ["Our DFT code, r²SCAN single point with density of states (10 atoms, 108 k-points, 1,014-point k-mesh for the density of states): 13 s on 16 vCPUs (AMD EPYC)."]}}